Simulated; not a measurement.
{"material": "amorphous SiO₂/largely crystalline HfO₂ with an oxide layer of 75% Pb and 25% Th", "family": "dipole layers between amorphous silica and largely crystalline hafnia", "design": {"dopant": "Pb", "codopant": "Th", "share": 25}, "added_cations_1e14_per_cm2": {"Pb": 5.44, "Th": 1.81}, "method": "Learned potentials made this structure. NEP89 quenched the two films, and PET-MAD relaxed them, and then, with every mass set to 25 u, melted the middle of the stack at 5000 K, held it at 3200 K for 4.5 ps, cooled it to 1400 K in 9 ps and then to 100 K, and relaxed it. r²SCAN at 500 eV (PAW, Γ point, dipole correction) then relaxed it for up to 12 steps, towards 0.12 eV/Å. Atoms tagged 0 stayed where the potentials put them, and those tagged 2 moved as one body. The undoped stacks' and crystalline oxides' values were calculated beforehand in the DFT code, with the same PAW files. A threshold shift is the vacuum step of a blank, which is the same stack with a layer of HfO₂, less this stack's.", "check_against_measurements": "This method missed its check: for six elements, differences between mean shifts were 0.32 V off, where 0.25 was allowed and predicting no change gives 0.44. That supports a large change's direction, and not its size. The other quantities are unchecked. No measured shift was compared for Pb. No measured shift was compared for Th.", "limits": "There is no silicon channel, gate metal or fixed charge, and the layer was put at the interface by hand. The potentials have no explicit long-range electrostatics. PET-MAD's energies favour large dipoles more than r²SCAN's do, so it probably exaggerates differences between layers. The slab's free faces can set its gap. The melt's height is fixed by an assumed volume for each oxide, which the added thickness mostly repeats.", "note": "This is one small glass. Its step scatters from glass to glass by 0.6 to 1.2 V, depending on the layer, so only the mean of many is a prediction. A state's shares are as the DFT code divides it among the atoms, and another division would give other shares.", "zero_of_the_shifts": "The blank only adds HfO₂ to HfO₂, which should shift nothing, yet its vacuum step lies 0.26 ± 0.05 V from that of the stack with no layer, for an unknown cause. So the zero of these shifts is unsure by about that much, and those from the blank were mostly more negative than the measured ones.", "threshold_shift_of_all_cells_V": {"mean": -0.705, "standard_error": 0.078, "cells": 128, "mean_from_the_stack_with_no_layer": -0.44}, "r2SCAN": {"vacuum_step_hafnia_less_silica_eV": -1.194, "slab_gap_eV": 3.177, "highest_filled_state_shares": {"O": 0.91, "Si": 0.0, "Hf": 0.02, "Pb": 0.06, "Th": 0.01}, "lowest_empty_state_shares": {"O": 0.37, "Si": 0.02, "Hf": 0.01, "Pb": 0.58, "Th": 0.02}, "threshold_shift_V": -0.661, "largest_force_left_eV_per_angstrom": 0.079, "dopants": {"Pb": {"effective_coordination_number": 3.47, "oxygen_bond_angstrom": 2.329, "share_of_its_oxygens_on_Si": 0.55, "share_of_its_oxygens_on_Hf": 0.6}, "Th": {"effective_coordination_number": 5.72, "oxygen_bond_angstrom": 2.33, "share_of_its_oxygens_on_Si": 0.23, "share_of_its_oxygens_on_Hf": 0.85}}, "Si_O_Si_bridges": 42, "oxygens_on_one_Si": 12, "O_O_bonds": 0}, "structure_from_the_learned_potentials": {"cell_angstrom": [10.5, 10.5, 30.0], "elements": "O O O O O O O O O O Si O O Si O Si O Si Si Si O O Si O Si Si O O O O O O O O O Si Si Si Si O O O O Si Si Si Si O O O O O O Si O Si Si Si O Si Si O O O Si O O O O O O O Hf O O Hf O O O Hf Hf O Hf O Hf Hf Hf Hf O Hf O O Hf O O O Hf Hf Hf O O O O O O O O O O O O Hf Hf O Hf Hf O O O Hf O O Hf O O O O O Hf O O O O O O Hf O O Hf O O O O Hf O O Pb Pb O Pb O O Pb Th Th Pb Pb O O O O O", "tags": "000000101001100110010111001110000001011111110011010100101011101010111111111211222211112211212122112222211112221211221211111121212122122122112222111111111111111111", "positions_angstrom": [[5.554, 1.892, 6.377], [6.562, 4.452, 5.869], [10.26, 9.547, 7.814], [0.335, 1.472, 8.933], [4.855, 10.169, 7.742], [3.696, 0.195, 5.401], [6.212, 3.643, 14.898], [0.95, 10.071, 5.488], [1.242, 7.487, 9.936], [6.982, 8.707, 7.842], [5.445, 3.518, 6.671], [3.726, 7.432, 14.045], [3.568, 1.282, 12.338], [2.313, 3.588, 6.305], [0.058, 5.784, 8.08], [4.677, 6.542, 9.94], [2.46, 5.887, 12.264], [0.138, 5.9, 6.466], [1.889, 1.726, 8.537], [3.896, 6.44, 12.772], [4.656, 7.613, 8.647], [2.461, 8.935, 11.98], [0.814, 0.784, 16.17], [7.608, 3.592, 10.005], [2.177, 0.62, 5.861], [10.296, 10.442, 9.143], [5.23, 2.66, 10.814], [10.431, 8.084, 12.163], [8.154, 6.72, 12.672], [8.821, 9.131, 5.784], [3.919, 3.954, 6.213], [5.776, 3.847, 8.261], [0.394, 7.495, 6.116], [2.238, 0.575, 7.469], [6.264, 9.827, 5.601], [7.544, 10.192, 10.488], [7.304, 8.705, 6.229], [3.673, 2.219, 11.034], [0.179, 6.282, 9.613], [8.748, 4.317, 14.515], [8.123, 9.024, 11.442], [6.098, 5.778, 9.986], [4.591, 7.164, 11.465], [2.336, 4.984, 10.916], [7.601, 5.665, 6.311], [6.919, 4.729, 9.065], [7.597, 3.252, 14.103], [7.287, 1.104, 11.261], [7.612, 5.646, 7.934], [3.408, 5.536, 9.801], [9.173, 5.46, 5.865], [7.992, 1.725, 14.488], [2.057, 3.175, 7.852], [10.387, 9.056, 6.272], [0.572, 9.908, 10.426], [5.102, 0.3, 6.257], [5.436, 5.064, 14.815], [5.566, 8.991, 8.607], [0.812, 4.996, 10.396], [1.166, 8.581, 11.177], [6.825, 2.671, 11.13], [7.103, 7.134, 5.774], [4.783, 5.177, 13.303], [1.957, 2.213, 5.439], [8.945, 7.604, 11.631], [1.336, 4.87, 5.955], [6.068, 9.64, 10.013], [6.301, 6.368, 15.162], [2.751, 3.506, 11.372], [9.243, 6.782, 10.224], [2.985, 1.557, 9.724], [8.685, 0.06, 9.421], [3.913, 0.071, 17.081], [10.287, 4.042, 19.186], [6.854, 1.755, 18.871], [1.31, 7.19, 23.067], [4.788, 6.951, 20.966], [9.873, 1.484, 18.991], [8.309, 5.825, 24.542], [10.06, 4.526, 24.171], [4.812, 1.941, 23.07], [4.812, 5.822, 24.539], [9.942, 5.687, 20.42], [4.792, 1.722, 20.933], [1.266, 2.465, 19.008], [8.356, 8.226, 19.031], [6.558, 9.774, 24.169], [6.562, 4.529, 24.17], [8.258, 1.711, 20.983], [6.372, 0.484, 20.427], [6.558, 8.302, 22.777], [9.776, 6.748, 18.645], [1.309, 1.94, 23.071], [1.016, 2.236, 16.968], [1.308, 8.63, 24.592], [8.307, 0.572, 24.546], [4.704, 8.285, 19.341], [9.777, 0.287, 20.528], [10.057, 9.776, 24.17], [3.06, 3.051, 22.785], [10.06, 3.052, 22.783], [8.306, 8.631, 24.589], [4.813, 3.382, 24.596], [9.798, 0.237, 15.927], [3.683, 0.043, 15.041], [7.986, 9.721, 20.375], [3.036, 1.341, 18.65], [4.806, 0.572, 24.542], [10.06, 8.301, 22.78], [3.059, 8.303, 22.78], [8.313, 4.474, 20.828], [8.309, 7.19, 23.064], [3.201, 5.55, 20.448], [3.344, 6.687, 18.771], [4.808, 7.19, 23.065], [3.061, 4.526, 24.172], [1.289, 6.602, 20.752], [1.31, 5.821, 24.54], [2.765, 9.197, 19.551], [6.593, 5.65, 20.395], [6.507, 7.303, 19.061], [4.93, 4.5, 20.375], [3.613, 7.005, 15.999], [2.372, 3.977, 19.593], [8.31, 3.383, 24.596], [5.312, 10.19, 18.69], [10.057, 5.773, 22.584], [4.882, 9.598, 20.974], [8.31, 1.939, 23.071], [5.36, 1.338, 16.553], [1.309, 3.379, 24.599], [3.052, 0.524, 22.585], [4.194, 8.528, 17.152], [3.06, 5.775, 22.585], [10.055, 0.523, 22.586], [3.302, 0.397, 20.492], [4.809, 8.63, 24.593], [6.557, 0.524, 22.585], [8.369, 3.098, 19.293], [10.287, 9.182, 19.477], [1.306, 0.571, 24.544], [6.561, 5.774, 22.582], [6.562, 3.052, 22.782], [3.058, 9.777, 24.17], [6.979, 4.524, 18.732], [7.94, 9.296, 17.461], [3.299, 2.16, 14.413], [10.125, 4.169, 16.436], [4.208, 5.092, 15.906], [4.33, 9.667, 12.944], [1.321, 1.322, 20.792], [1.715, 10.169, 16.95], [8.437, 6.656, 14.785], [7.554, 0.873, 16.769], [1.32, 7.993, 18.321], [5.013, 3.398, 18.281], [9.8, 0.505, 13.607], [1.752, 6.993, 16.364], [8.543, 2.892, 17.181], [8.39, 7.006, 20.893], [7.231, 3.342, 12.528], [1.182, 1.251, 14.618]]}, "structure_after_r2SCAN": {"cell_angstrom": [10.5, 10.5, 30.0], "elements": "O O O O O O O O O O Si O O Si O Si O Si Si Si O O Si O Si Si O O O O O O O O O Si Si Si Si O O O O Si Si Si Si O O O O O O Si O Si Si Si O Si Si O O O Si O O O O O O O Hf O O Hf O O O Hf Hf O Hf O Hf Hf Hf Hf O Hf O O Hf O O O Hf Hf Hf O O O O O O O O O O O O Hf Hf O Hf Hf O O O Hf O O Hf O O O O O Hf O O O O O O Hf O O Hf O O O O Hf O O Pb Pb O Pb O O Pb Th Th Pb Pb O O O O O", "tags": "000000101001100110010111001110000001011111110011010100101011101010111111111211222211112211212122112222211112221211221211111121212122122122112222111111111111111111", "positions_angstrom": [[5.554, 1.892, 6.377], [6.562, 4.452, 5.869], [10.26, 9.547, 7.814], [0.335, 1.472, 8.933], [4.855, 10.169, 7.742], [3.696, 0.195, 5.401], [6.244, 3.668, 14.886], [0.95, 10.071, 5.488], [1.247, 7.482, 9.926], [6.982, 8.707, 7.842], [5.445, 3.518, 6.671], [3.727, 7.412, 14.034], [3.629, 1.267, 12.308], [2.313, 3.588, 6.305], [0.058, 5.784, 8.08], [4.673, 6.536, 9.935], [2.457, 5.872, 12.255], [0.138, 5.9, 6.466], [1.889, 1.726, 8.537], [3.894, 6.422, 12.762], [4.656, 7.613, 8.647], [2.473, 8.936, 11.954], [0.824, 0.802, 16.09], [7.624, 3.59, 9.985], [2.177, 0.62, 5.861], [10.296, 10.442, 9.143], [5.234, 2.678, 10.771], [10.446, 8.078, 12.161], [8.147, 6.761, 12.684], [8.821, 9.131, 5.784], [3.919, 3.954, 6.213], [5.776, 3.847, 8.261], [0.394, 7.495, 6.116], [2.238, 0.575, 7.469], [6.264, 9.827, 5.601], [7.551, 10.201, 10.486], [7.304, 8.705, 6.229], [3.688, 2.216, 11.013], [0.18, 6.28, 9.614], [8.767, 4.337, 14.46], [8.147, 9.041, 11.437], [6.095, 5.774, 9.983], [4.586, 7.151, 11.459], [2.338, 4.97, 10.907], [7.601, 5.665, 6.311], [6.919, 4.729, 9.065], [7.611, 3.276, 14.065], [7.28, 1.114, 11.248], [7.612, 5.646, 7.934], [3.408, 5.527, 9.793], [9.173, 5.46, 5.865], [7.996, 1.745, 14.441], [2.057, 3.175, 7.852], [10.387, 9.056, 6.272], [0.571, 9.902, 10.42], [5.102, 0.3, 6.257], [5.436, 5.066, 14.794], [5.566, 8.991, 8.607], [0.81, 4.99, 10.394], [1.171, 8.576, 11.169], [6.822, 2.68, 11.107], [7.103, 7.134, 5.774], [4.782, 5.156, 13.283], [1.957, 2.213, 5.439], [8.954, 7.615, 11.632], [1.336, 4.87, 5.955], [6.078, 9.639, 10.008], [6.269, 6.394, 15.14], [2.749, 3.489, 11.356], [9.248, 6.783, 10.229], [2.992, 1.546, 9.711], [8.685, 0.073, 9.414], [3.92, 0.07, 17.027], [10.286, 4.045, 19.131], [6.865, 1.761, 18.79], [1.304, 7.181, 22.995], [4.776, 6.963, 20.891], [9.877, 1.485, 18.912], [8.304, 5.815, 24.471], [10.054, 4.516, 24.1], [4.807, 1.932, 22.998], [4.807, 5.812, 24.467], [9.936, 5.698, 20.352], [4.789, 1.723, 20.861], [1.27, 2.47, 18.936], [8.352, 8.239, 18.948], [6.552, 9.764, 24.097], [6.557, 4.519, 24.098], [8.258, 1.718, 20.911], [6.374, 0.496, 20.35], [6.553, 8.292, 22.705], [9.786, 6.762, 18.57], [1.304, 1.93, 22.999], [1.027, 2.246, 16.891], [1.303, 8.621, 24.52], [8.302, 0.563, 24.474], [4.72, 8.288, 19.267], [9.773, 0.298, 20.45], [10.052, 9.766, 24.098], [3.055, 3.041, 22.713], [10.055, 3.042, 22.712], [8.301, 8.621, 24.517], [4.808, 3.372, 24.524], [9.801, 0.28, 15.857], [3.704, 0.004, 14.981], [7.981, 9.737, 20.272], [3.035, 1.353, 18.588], [4.801, 0.562, 24.47], [10.054, 8.292, 22.708], [3.054, 8.293, 22.708], [8.307, 4.482, 20.764], [8.304, 7.18, 22.992], [3.203, 5.552, 20.373], [3.352, 6.687, 18.678], [4.803, 7.18, 22.993], [3.056, 4.516, 24.1], [1.286, 6.61, 20.681], [1.305, 5.811, 24.468], [2.785, 9.217, 19.451], [6.59, 5.652, 20.318], [6.514, 7.308, 18.986], [4.925, 4.512, 20.307], [3.626, 6.983, 15.992], [2.361, 3.993, 19.516], [8.305, 3.373, 24.524], [5.321, 10.204, 18.62], [10.052, 5.763, 22.512], [4.89, 9.603, 20.894], [8.304, 1.929, 22.999], [5.345, 1.351, 16.48], [1.304, 3.37, 24.527], [3.047, 0.514, 22.513], [4.211, 8.534, 17.09], [3.054, 5.765, 22.513], [10.05, 0.514, 22.514], [3.302, 0.4, 20.427], [4.804, 8.62, 24.521], [6.552, 0.514, 22.513], [8.371, 3.115, 19.226], [10.286, 9.198, 19.4], [1.301, 0.561, 24.472], [6.556, 5.764, 22.51], [6.557, 3.043, 22.71], [3.053, 9.767, 24.098], [6.978, 4.534, 18.659], [7.975, 9.285, 17.359], [3.353, 2.133, 14.38], [10.139, 4.204, 16.388], [4.217, 5.06, 15.895], [4.349, 9.631, 12.905], [1.316, 1.338, 20.724], [1.719, 10.188, 16.876], [8.42, 6.667, 14.795], [7.564, 0.899, 16.709], [1.32, 7.998, 18.269], [5.001, 3.383, 18.194], [9.799, 0.504, 13.546], [1.757, 7.006, 16.311], [8.555, 2.914, 17.112], [8.389, 7.014, 20.822], [7.21, 3.364, 12.501], [1.211, 1.228, 14.54]]}, "run_times": ["melt and quench of 2 cells with the learned potential PET-MAD, 64 runs (162 atoms): 2,107 to 6,017 s each on 4 vCPUs (AMD EPYC, Intel Xeon).", "r²SCAN relaxation, 128 runs (162 atoms): 150 to 1,161 s each on 16 vCPUs (AMD EPYC, Intel Xeon).", "HSE06 single point, 4 runs (162 atoms): 513 to 1,019 s each on 16 vCPUs (AMD EPYC, Intel Xeon)."]}